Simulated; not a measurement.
{"formula": "Ra2MnPaO6", "space_group": "I4/mmm", "property": "electric field gradients and quadrupole couplings", "method": {"name": "r²SCAN+U (U = 1.7 eV on Mn)", "program": "dft", "known_error": "In our tests on 74 crystals, none a known magnet or with a U, 83 quadrupole couplings lay typically 10% from the measured ones, but small ones can be far off, and in four salts with nearly degenerate d orbitals Fe's Mössbauer splittings were mostly 1.6 to 3 times too large."}, "notes": ["The gradients are for atoms at rest. Vzz is the tensor's principal value of largest size. A coupling is the size of eQVzz/h, for the isotope's tabulated quadrupole moment Q (Stone, IAEA, INDC(NDS)-0833, 2021). A site's number counts its element's sites in the structure's order.", "Spin–orbit coupling is left out, which can move the gradients at and beside Pa. In our tests it moved some heavy elements' by next to nothing, and Bi's in Bi₂Se₃ by over half.", "We haven't compared a gradient at Ra with measurement, so the known error doesn't cover it.", "The gradients are those of the magnetic state, whose order, uneven filling of the orbitals or slight distortion can give a site a gradient or an asymmetry that the structure's symmetry forbids. Where it makes a site's atoms differ, the largest is given. An NQR line leaves out the hyperfine field of that order, which would split it.", "The remaining notes are on the crystal's structure and ground state.", "Nearly all the compounds of Ra from which the hull is built are copies of like elements' compounds, so a missing competing phase is likelier than usual.", "Few compounds of Pa have been made, so a missing competing phase is likelier than usual.", "In our tests on oxides, the gap in r²SCAN with a U missed measured ones by 0.5 eV on average, and was about as often too wide as too narrow.", "r²SCAN+U can choose the wrong magnetic order, or give one to a crystal that really has none.", "With a U, an order of the d orbitals can distort a crystal far more than it really does."], "caution": "The crystal's structure or ground state is in some doubt; see the notes after the results.", "values": {"sites": {"Ra": {"Vzz_1e21_V_per_m2": 2.08, "asymmetry": 0.0}, "Mn": {"Vzz_1e21_V_per_m2": 0.78, "asymmetry": 0.01, "Vzz_axis": "along c", "isotope": "55Mn", "quadrupole_coupling_size_MHz": 6.19, "highest_NQR_line_MHz": 1.86}, "Pa": {"Vzz_1e21_V_per_m2": null}, "O1": {"Vzz_1e21_V_per_m2": -0.127, "asymmetry": 0.02, "isotope": "17O", "quadrupole_coupling_size_MHz": 0.079, "highest_NQR_line_MHz": 0.024}, "O2": {"Vzz_1e21_V_per_m2": 4.08, "asymmetry": 0.24, "isotope": "17O", "quadrupole_coupling_size_MHz": 2.53, "highest_NQR_line_MHz": 0.75}}}, "structure": {"cell": {"a": 5.898, "c": 8.987}, "sites": [["Ra", "4d", 0, 0.5, 0.25], ["Mn", "2a", 0, 0, 0], ["Pa", "2b", 0, 0, 0.5], ["O", "4e", 0, 0, 0.2661], ["O", "8h", 0.2343, 0.2343, 0]], "relaxed_in": "r²SCAN+U (U = 1.7 eV on Mn)", "starting_structure": "a guess, made by putting other elements into another crystal's structure, with its cell estimated from like compounds, by learned potentials and a fit to DFT's volumes"}, "ground_state": {"method": "r²SCAN+U", "program": "dft", "energy_above_hull_meV_per_atom": 0, "magnetic_order": "antiferromagnetic"}, "notes_on_the_results": {"notes": ["In 10²¹ V/m², Vzz comes out as −13.5 (asymmetry 0.00) at Pa. That isn't given as a value, since the f shell may be partly filled, and this calculation can't be relied on for which of its orbitals are filled.", "By Löwdin's projections, Mn's d orbitals hold 5.02 electrons, and dxy + dx²−y² − (dxz + dyz)/2 − dz² is −0.35, with z along the axis of Vzz. These counts move charge from anions to cations, so they compare only between sites with like neighbours, and to about 0.03 electron. A positive imbalance makes Vzz more positive, but uneven p orbitals, which aren't counted, often outweigh it.", "The remaining notes are on the crystal's structure and ground state.", "The crystal's relaxation began in space group Fm-3m with 10 atoms in the primitive cell, and didn't keep that symmetry.", "In rougher runs, whose k-points may differ, another magnetic order lies only 1.0 meV per Mn above the one that is given, and has a gap in r²SCAN+U that is about 0.3 eV wider.", "The electrons with a U may settle in several states, and this is the lowest that a search found in this cell."]}, "run_times": {"this_property": ["r²SCAN+U single point with electric field gradients (20 atoms, 216 k-points, spin-polarised): 38 s on 16 vCPUs (Intel Xeon).", "r²SCAN+U single point (20 atoms, 216 k-points, spin-polarised): 85 s on 16 vCPUs (Intel Xeon).", "Together these used 33 vCPU-minutes."]}}